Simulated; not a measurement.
{"formula": "ZrRh3", "space_group": "Pm-3m", "property": "optical response and colour of a metal", "method": {"name": "r²SCAN", "program": "dft", "known_error": "In our tests on 21 metals, its reflectance near 633 nm missed the measured one by 4 percentage points in the median, but by 19 to 28 in copper, TiN and AuAl₂, and in an earlier test by 38 in VN."}, "notes": ["The spectrum is that of independent particles, without local fields or spin–orbit coupling. The free electrons' damping isn't calculated, but taken as 0.1 eV. The transitions between bands are smeared by 0.1 eV, and their lifetimes, which would smooth peaks and dips, are left out.", "A reflectance is a flat surface's at normal incidence, and the colour is that of its mirror reflection in daylight. They and ε are means over polarisations. The film is free-standing and has that mean ε, and the sunlight is AM1.5G. The sphere is far smaller than the wavelength, and a value for a range is a mean over photon energy. The dip is the lowest clear local minimum from 390 to 750 nm, and its place is only rough.", "The lowest plasmon is taken as the first energy at which ε₁ rises through zero with an ε₂ under 2, or under 5 if that zero is sharp. The strongest peak of energy loss can lie far higher. Over 8 eV ε₁ often grazes zero, so the plasmon can be many eV wide, and another zero could have counted. Its energy hasn't been tested against measurement."], "values": {"unscreened_plasma_energy_of_free_electrons_eV": 6.11, "lowest_plasmon_eV": 10.02, "interband_onset_eV": null, "reflectance_percent": {"450 nm": 55, "550 nm": 44, "633 nm": 65, "650 nm": 67}, "permittivity_at_633_nm": {"ε1": -10, "ε2": 21}, "dip_in_reflectance": {"wavelength_nm": 540, "reflectance_percent": 43}, "interband_ε2": {"0.5 eV": 12, "0.75 eV": 32, "1 eV": 63, "1.25 eV": 49, "1.5 eV": 36, "2 eV": 19, "3 eV": 22, "5 eV": 11}, "plasmonic_quality_−ε1/ε2_at_633_nm": 0.49, "colour_CIELAB": {"L*": 77, "a*": 12, "b*": -4, "C*": 13}, "sunlight_absorbed_by_an_opaque_piece_percent": 36, "daylight_through_a_10_nm_film_percent": 26, "absorption_of_a_small_sphere_in_water_um2_per_um3": {"400 to 700 nm": 11, "700 to 1350 nm": 3.3}, "mean_interband_ε2_from_800_to_2500_nm": 42}, "structure": {"cell": {"a": 3.93}, "sites": [["Zr", "1a", 0, 0, 0], ["Rh", "3c", 0, 0.5, 0.5]], "relaxed_in": "r²SCAN", "starting_structure": "a measured one from the Crystallography Open Database"}, "ground_state": {"method": "r²SCAN", "program": "dft", "energy_above_hull_meV_per_atom": 0, "magnetic_order": "none"}, "notes_on_the_results": {"notes": ["The mean ε₁ first rises through zero at 0.71 eV, but with an ε₂ of 34 that is too damped to count as a plasmon. The lowest zero that is sharp, or has little loss, is the plasmon at 10.02 eV.", "Up to 8 eV, the mean ε₂ of the transitions between bands has local peaks of 62 at 1.0 eV and 27 at 3.5 eV. It is already over 1 at 0.3 eV, the lowest energy that is looked at, so no onset is given. A clear window, in which it stays under 1 just above the plasmon, is looked for only where the plasmon lies under 5 eV.", "Between 0.5 and 5 eV, a small sphere of it in water absorbs with its most prominent peak at 2.16 eV, where its cross-section for each volume is 16 μm² per μm³ and ε is −1.5 + 14i. By 5 eV that cross-section has risen further, to 41. The sphere's plasmon needs ε₁ near −3.5 and a small ε₂."]}, "run_times": {"this_property": ["r²SCAN single point with independent-particle optics (4 atoms, 11×11×11 k-mesh, 40 empty bands): 85 s on 4 vCPUs (AMD EPYC)."]}}